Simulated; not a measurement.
{"formula": "Ce4Pd12Sn25", "space_group": "Im-3", "property": "magnetic ground state among collinear orders", "method": {"name": "r²SCAN", "program": "dft", "known_error": "On compounds of Ce, Yb and the actinides in our tests, it told rightly whether a magnet has a net moment or is an antiferromagnet in 29 of 41, and gave moments to 30 of 43 that have no magnetic order. Its competing phases and elements may have used any of our builds. Put on one zero, their energies agreed within 0.13 meV per atom in nine of ten, but about one magnetic run in fifty ended in another state."}, "notes": ["The moments are spins alone, and a site's is that within a sphere whose radius is about 0.4 of its atom's shortest bond.", "r²SCAN leaves the 4f electron of trivalent Ce at the Fermi level, which can make an insulator a metal. A partly filled 4f shell has several states in r²SCAN, and a calculation can end in one that is up to 0.1 eV per atom above the lowest. r²SCAN puts grey tin, the reference for Sn, about 0.1 eV per atom too far below white tin, the metal (against the real difference in Mehl et al., arXiv:2010.07168). So a metal's formation energy can be about 0.1 eV too high for each Sn atom, as our fit to measured intermetallics also finds, with a wide scatter. That changes its energy above the hull only where elemental Sn is a competing phase.", "r²SCAN can give a metal moments that are too large, or that the real one lacks, and can choose the wrong order.", "The moment on Ce is the spin alone, without the orbital moment, which opposes the spin and is usually larger."], "caution": "Some of these results are doubtful; see the notes after them.", "values": {"magnetic_order": "antiferromagnetic", "kind_of_order_is_decided_in_this_method": false, "net_moment_μB_per_formula_unit": 0.0, "site_moments_μB": {"Ce": [1.06, -1.06]}, "list_of_orders": [{"order": "parallel spins", "energy_meV_per_magnetic_atom": 0}, {"order": "the ground state's order (spins opposed in 2/3 of the Ce–Ce pairs at 6.19 Å)", "energy_meV_per_magnetic_atom": 0.8}, {"order": "spins opposed in 1/3 of the Ce–Ce pairs at 6.19 Å", "energy_meV_per_magnetic_atom": 1.0}, {"order": "spins opposed in all of the Ce–Ce pairs at 6.19 Å", "energy_meV_per_magnetic_atom": 1.3}]}, "structure": {"cell": {"a": 12.373}, "sites": [["Ce", "8c", 0.25, 0.25, 0.25], ["Pd", "24g", 0, 0.1669, 0.3195], ["Sn", "2a", 0, 0, 0], ["Sn", "24g", 0, 0.2498, 0.1232], ["Sn", "24g", 0, 0.3733, 0.3796]], "relaxed_in": "r²SCAN", "starting_structure": "a calculated one from the Materials Project"}, "ground_state": {"method": "r²SCAN", "program": "dft", "energy_above_hull_meV_per_atom": 10}, "notes_on_the_results": {"notes": ["By their coarse meshes of k-points, the list's energies can be several meV off.", "The magnetic order is undecided, since the states that were compared may fill their orbitals differently. The values are for the one that ends lowest. Spins are opposed in 2/3 of the Ce–Ce pairs at 6.19 Å and in 2/3 at 8.75 Å. The spins form alternating (110) layers, 4.4 Å apart. With its spins parallel, the net moment is 4.27 μB per formula unit, which counts the spin outside the spheres too.", "This is the lowest state found from six collinear starts. The list's distances and energies, per Ce, are from rougher runs with fewer k-points, on the structure relaxed from parallel spins. With the full k-points, and relaxed only where that promised a gain, this state lies 198 meV per Ce below parallel spins. Relaxing this order promised next to no gain, so its structure is the one to which the parallel start relaxed. The list leaves out further states, from +47 up.", "In our runs on such 4f spins, the parallel order and the best opposed one mostly lie within a few meV, so a difference this large probably comes from another filling of the 4f orbitals. So the order is in doubt.", "The spins lie far apart for so large a coupling. So the final difference probably comes from a distortion or a state that only one of the orders reached.", "Its bands and formation energy have no values with spin–orbit coupling, since the run with it ended with other moments than the run without, which may or may not be the coupling's doing.", "The sizes of their spin moments in μB with the coupling, and in brackets without it, are: Ce 1.03 (1.05), net 4.19 (0.00) per formula unit."]}}